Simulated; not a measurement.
{"formula": "FeRh2Pt", "space_group": "Pmm2", "property": "band gap", "method": {"name": "HSE06, without phonons or spin–orbit coupling", "program": "dft", "known_error": "In our tests HSE06 closed several narrow gaps, of up to 0.3 eV, and an optical one of 0.75 eV. A zero can also be false where the real crystal has a lower symmetry."}, "notes": ["The remaining notes are on the crystal's structure and ground state.", "r²SCAN puts the magnetic metals Cr, Fe and Co too low in energy beside many of their compounds, so one that has been made can seem unstable, most of all where that element is among its competing phases.", "r²SCAN can give a metal moments that are too large, or that the real one lacks, and can choose the wrong order."], "caution": "Some of these results are doubtful; see the notes after them.", "structure": {"cell": {"a": 2.722, "b": 3.769, "c": 5.422}, "sites": [["Fe", "1a", 0, 0, 0], ["Rh", "1a", 0, 0, 0.4857], ["Rh", "1d", 0.5, 0.5, 0.2495], ["Pt", "1d", 0.5, 0.5, 0.7522]], "relaxed_in": "r²SCAN", "starting_structure": "a calculated one from the Alexandria database"}, "values": {"band_gap_eV": 0.0}, "ground_state": {"method": "r²SCAN", "program": "dft", "energy_above_hull_meV_per_atom": 86, "band_gap_eV": 0.0, "band_gap_with_spin_orbit_eV": 0.0, "magnetic_order": "ferromagnetic"}, "notes_on_the_results": {"notes": ["Neither spin has a gap at the Fermi level in HSE06.", "The moments change markedly in HSE06: one on Rh is 1.25 μB, against 0.24 μB in r²SCAN.", "In a metal a hybrid usually overstates the moments of d electrons, so the larger moment needn't be the right one.", "The remaining notes are on the crystal's structure and ground state.", "The crystal lies 86 meV per atom above another structure of this formula, one from OQMD in space group P4/mmm."]}, "run_times": {"this_property": ["HSE06 single point with band energies (4 atoms, 256 k-points, bands at 9 k-points, spin-polarised): 66 s on 16 vCPUs (Intel Xeon).", "HSE06 single point (4 atoms, 256 k-points, spin-polarised): 35 s on 16 vCPUs (Intel Xeon).", "Together these used 27 vCPU-minutes."]}}